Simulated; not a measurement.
{"material": "amorphous SiO₂/largely crystalline HfO₂ with an oxide layer of 75% Zr and 25% Pr", "family": "dipole layers between amorphous silica and largely crystalline hafnia", "design": {"dopant": "Pr", "codopant": "Zr", "share": 75}, "added_cations_1e14_per_cm2": {"Pr": 1.81, "Zr": 5.44}, "method": "Learned potentials made this structure. NEP89 quenched the two films, and PET-MAD relaxed them, and then, with every mass set to 25 u, melted the middle of the stack at 5000 K, held it at 3200 K for 4.5 ps, cooled it to 1400 K in 9 ps and then to 100 K, and relaxed it. r²SCAN in our DFT code at 500 eV (PAW, Γ point, dipole correction) then relaxed it for up to 12 steps, towards 0.12 eV/Å. Atoms tagged 0 stayed where the potentials put them, and those tagged 2 moved as one body. The undoped stacks' and crystalline oxides' values were calculated beforehand in our DFT code, with the same PAW files. A threshold shift is the vacuum step of a blank, which is the same stack with a layer of HfO₂, less this stack's. The learned potential is poor for open 4f shells, so it melted La in place of Pr, and only the DFT relaxation tells the two apart. There Pr is trivalent, with its 4f electrons held in the core, so their levels are left out of the gap.", "check_against_measurements": "This method missed its check: for six elements, differences between mean shifts were 0.32 V off, where 0.25 was allowed and predicting no change gives 0.44. That supports a large change's direction, and not its size. The other quantities are unchecked. No measured shift was compared for Pr. No measured shift was compared for Zr.", "limits": "There is no silicon channel, gate metal or fixed charge, and the layer was put at the interface by hand. The potentials have no explicit long-range electrostatics. PET-MAD's energies favour large dipoles more than r²SCAN's do, so it probably exaggerates differences between layers. The slab's free faces can set its gap. The melt's height is fixed by an assumed volume for each oxide, which the added thickness mostly repeats.", "note": "This is one small glass. Its step scatters from glass to glass by 0.6 to 1.2 V, depending on the layer, so only the mean of many is a prediction. A state's shares are as our DFT code divides it among the atoms, and another division would give other shares.", "caution": "Some of these results are doubtful; see the notes after them.", "zero_of_the_shifts": "The blank only adds HfO₂ to HfO₂, which should shift nothing, yet its vacuum step lies 0.26 ± 0.05 V from that of the stack with no layer, for an unknown cause. So the zero of these shifts is unsure by about that much, and those from the blank were mostly more negative than the measured ones.", "threshold_shift_of_all_cells_V": {"mean": -0.261, "standard_error": 0.068, "cells": 128, "mean_from_the_stack_with_no_layer": 0.004}, "r2SCAN": {"vacuum_step_hafnia_less_silica_eV": -0.042, "slab_gap_eV": 3.515, "highest_filled_state_shares": {"O": 0.94, "Si": 0.0, "Hf": 0.02, "Zr": 0.03, "Pr": 0.0}, "lowest_empty_state_shares": {"O": 0.26, "Si": 0.02, "Hf": 0.01, "Zr": 0.69, "Pr": 0.02}, "threshold_shift_V": -1.783, "largest_force_left_eV_per_angstrom": 0.116, "dopants": {"Pr": {"effective_coordination_number": 4.18, "oxygen_bond_angstrom": 2.353, "share_of_its_oxygens_on_Si": 0.27, "share_of_its_oxygens_on_Hf": 0.64}, "Zr": {"effective_coordination_number": 5.16, "oxygen_bond_angstrom": 2.05, "share_of_its_oxygens_on_Si": 0.34, "share_of_its_oxygens_on_Hf": 0.72}}, "Si_O_Si_bridges": 41, "oxygens_on_one_Si": 15, "O_O_bonds": 0}, "structure_from_the_learned_potentials": {"cell_angstrom": [10.5, 10.5, 29.0], "elements": "O Si O O O O O O Si Si O O O Si O O O Si O O Si O O O Si Si O Si Si Si Si O O O O O O Si Si O Si O Si O O O O O Si Si O O O Si O O O Si O O Si O Si O O Si Si O O O O O Hf O O O Hf O O O O O O O O O Hf O Hf O O O O O O O Hf O O O O O Hf O Hf O O O Hf O Hf Hf Hf O O O Hf O Hf Hf O O O Hf Hf O Hf O Hf O O Hf O O O Hf O Hf Hf Hf O Hf O O O O Zr O Zr Zr Pr O Zr O Zr O O O Pr O O O O O Zr O O", "tags": "11000011000111110101000110110001100010001001010111000100100101010110100021211122221122221212212211122111121222221212111121122122212211111212211111111111111111111111111", "positions_angstrom": [[10.373, 3.776, 15.487], [0.789, 1.118, 9.177], [7.84, 9.416, 5.568], [8.157, 5.403, 7.357], [1.144, 0.239, 5.814], [3.814, 4.537, 5.555], [6.136, 8.805, 10.157], [6.513, 0.996, 9.772], [5.002, 1.686, 6.09], [2.759, 5.348, 6.518], [5.724, 2.92, 5.344], [1.683, 0.176, 10.16], [4.167, 10.394, 9.431], [3.212, 0.15, 10.732], [7.662, 7.092, 11.216], [4.954, 7.279, 11.928], [7.448, 3.324, 8.865], [8.993, 8.075, 11.395], [1.737, 1.59, 7.936], [3.505, 9.497, 11.803], [8.158, 5.497, 5.729], [0.932, 2.723, 5.616], [3.029, 6.828, 5.936], [9.476, 4.783, 9.745], [0.856, 7.823, 13.337], [9.995, 9.21, 8.62], [8.531, 9.505, 11.957], [4.281, 1.333, 16.303], [6.322, 9.556, 6.134], [4.019, 7.942, 6.552], [8.679, 4.283, 8.407], [5.6, 6.036, 9.786], [10.164, 7.331, 12.284], [1.177, 5.092, 6.416], [6.14, 9.698, 7.752], [0.122, 8.522, 5.572], [7.946, 1.327, 13.889], [4.744, 5.787, 8.414], [5.435, 4.437, 5.799], [9.903, 0.354, 8.67], [6.092, 7.287, 10.768], [5.652, 0.36, 5.473], [0.051, 3.935, 6.194], [3.539, 1.577, 11.408], [9.838, 3.474, 7.589], [4.906, 3.211, 9.919], [8.956, 8.503, 7.608], [9.762, 8.433, 9.993], [3.787, 8.155, 12.687], [6.05, 2.453, 9.029], [4.578, 7.365, 7.988], [5.369, 8.294, 5.72], [9.338, 4.465, 5.24], [0.21, 10.17, 14.72], [8.583, 6.984, 5.329], [2.973, 9.179, 6.461], [0.105, 2.199, 10.185], [1.333, 9.26, 6.418], [5.412, 1.902, 7.635], [4.492, 3.818, 12.518], [9.041, 8.372, 5.986], [2.314, 3.867, 10.97], [1.845, 1.586, 6.317], [2.337, 7.384, 12.767], [5.596, 4.886, 7.361], [3.8, 3.184, 11.221], [5.738, 10.069, 9.258], [3.397, 1.702, 5.907], [8.662, 6.46, 16.427], [3.217, 5.222, 8.1], [0.969, 8.95, 7.975], [6.674, 5.241, 5.1], [6.482, 7.779, 23.474], [1.83, 0.77, 18.352], [10.439, 6.04, 23.847], [8.141, 2.214, 16.334], [9.907, 8.005, 16.379], [9.295, 2.496, 20.256], [2.38, 9.537, 23.894], [5.185, 9.528, 23.843], [2.699, 4.281, 22.07], [10.48, 4.292, 21.884], [6.402, 9.51, 20.067], [9.094, 9.817, 17.211], [2.381, 6.031, 23.888], [7.955, 0.782, 22.083], [6.481, 0.78, 23.47], [7.627, 9.533, 23.9], [0.236, 4.186, 19.747], [10.486, 0.783, 21.887], [3.498, 10.294, 16.34], [10.431, 2.544, 23.838], [2.705, 0.782, 22.079], [4.583, 1.417, 17.966], [5.236, 7.773, 21.885], [7.958, 7.786, 22.089], [5.039, 7.945, 19.737], [1.225, 9.294, 19.59], [1.401, 2.516, 20.145], [5.228, 4.278, 21.877], [2.375, 2.536, 23.889], [9.317, 5.944, 20.234], [0.269, 0.772, 19.763], [9.382, 7.696, 18.469], [5.517, 0.798, 19.736], [10.488, 7.798, 21.894], [3.957, 9.638, 20.147], [7.952, 4.288, 22.077], [3.819, 6.03, 22.361], [7.622, 2.533, 23.889], [9.07, 6.036, 22.373], [1.231, 4.285, 23.467], [8.225, 5.935, 18.262], [5.234, 0.775, 21.882], [9.985, 1.621, 18.067], [5.184, 6.024, 23.839], [0.363, 7.486, 19.804], [6.856, 8.857, 16.547], [7.744, 0.231, 15.891], [8.716, 3.141, 14.55], [5.18, 2.531, 23.836], [0.974, 9.69, 16.09], [0.878, 9.486, 13.397], [1.237, 7.786, 23.477], [1.232, 0.785, 23.472], [4.425, 6.062, 20.212], [3.821, 9.532, 22.366], [7.627, 6.029, 23.898], [9.065, 2.537, 22.364], [6.821, 4.457, 18.426], [10.437, 9.544, 23.858], [3.816, 2.532, 22.359], [4.109, 2.49, 20.266], [9.236, 9.759, 20.211], [7.162, 0.652, 18.263], [5.316, 4.209, 19.744], [0.123, 1.272, 14.732], [6.477, 4.28, 23.465], [2.216, 9.374, 17.734], [9.074, 9.536, 22.378], [2.706, 7.784, 22.082], [2.851, 2.529, 18.632], [3.993, 8.103, 17.755], [1.431, 5.851, 19.677], [1.185, 7.587, 17.56], [0.552, 7.246, 14.802], [0.261, 3.95, 11.058], [2.726, 2.181, 16.431], [8.081, 2.585, 18.505], [7.917, 9.198, 18.746], [8.499, 1.134, 11.742], [9.362, 4.248, 18.254], [5.18, 4.206, 14.406], [4.217, 5.578, 15.416], [4.985, 8.899, 15.985], [9.213, 9.483, 14.842], [4.868, 2.602, 15.418], [3.984, 4.213, 18.286], [2.656, 5.688, 17.071], [6.591, 2.499, 19.975], [9.638, 3.298, 12.53], [6.779, 7.306, 18.885], [1.381, 3.794, 17.919], [5.664, 0.365, 15.724], [0.65, 2.308, 16.503], [7.168, 4.305, 14.346], [4.379, 8.47, 14.146]]}, "structure_after_r2SCAN": {"cell_angstrom": [10.5, 10.5, 29.0], "elements": "O Si O O O O O O Si Si O O O Si O O O Si O O Si O O O Si Si O Si Si Si Si O O O O O O Si Si O Si O Si O O O O O Si Si O O O Si O O O Si O O Si O Si O O Si Si O O O O O Hf O O O Hf O O O O O O O O O Hf O Hf O O O O O O O Hf O O O O O Hf O Hf O O O Hf O Hf Hf Hf O O O Hf O Hf Hf O O O Hf Hf O Hf O Hf O O Hf O O O Hf O Hf Hf Hf O Hf O O O O Zr O Zr Zr Pr O Zr O Zr O O O Pr O O O O O Zr O O", "tags": "11000011000111110101000110110001100010001001010111000100100101010110100021211122221122221212212211122111121222221212111121122122212211111212211111111111111111111111111", "positions_angstrom": [[10.295, 4.061, 15.019], [0.762, 1.162, 9.168], [7.84, 9.416, 5.568], [8.157, 5.403, 7.357], [1.144, 0.239, 5.814], [3.814, 4.537, 5.555], [6.061, 8.804, 10.136], [6.533, 0.997, 9.751], [5.002, 1.686, 6.09], [2.759, 5.348, 6.518], [5.724, 2.92, 5.344], [1.658, 0.235, 10.145], [4.158, 10.487, 9.335], [3.203, 0.192, 10.65], [7.662, 7.121, 11.166], [4.958, 7.238, 11.907], [7.448, 3.324, 8.865], [8.969, 8.132, 11.362], [1.737, 1.59, 7.936], [3.519, 9.458, 11.592], [8.158, 5.497, 5.729], [0.932, 2.723, 5.616], [3.029, 6.828, 5.936], [9.476, 4.886, 9.673], [0.89, 7.929, 13.198], [9.995, 9.21, 8.62], [8.472, 9.58, 11.798], [4.266, 1.727, 15.912], [6.322, 9.556, 6.134], [4.019, 7.942, 6.552], [8.679, 4.283, 8.407], [5.617, 6.03, 9.764], [10.119, 7.393, 12.276], [1.177, 5.092, 6.416], [6.14, 9.698, 7.752], [0.122, 8.522, 5.572], [7.879, 1.64, 13.607], [4.744, 5.787, 8.414], [5.435, 4.437, 5.799], [9.903, 0.354, 8.67], [6.093, 7.287, 10.746], [5.652, 0.36, 5.473], [0.051, 3.935, 6.194], [3.558, 1.595, 11.363], [9.838, 3.474, 7.589], [4.903, 3.219, 9.847], [8.956, 8.503, 7.608], [9.803, 8.405, 9.972], [3.759, 8.166, 12.54], [6.053, 2.45, 9.012], [4.578, 7.365, 7.988], [5.369, 8.294, 5.72], [9.338, 4.465, 5.24], [0.277, 10.434, 14.362], [8.583, 6.984, 5.329], [2.973, 9.179, 6.461], [0.04, 2.266, 10.109], [1.333, 9.26, 6.418], [5.412, 1.902, 7.635], [4.429, 3.949, 12.338], [9.041, 8.372, 5.986], [2.303, 3.852, 10.774], [1.845, 1.586, 6.317], [2.315, 7.394, 12.568], [5.596, 4.886, 7.361], [3.769, 3.201, 11.109], [5.716, 10.082, 9.246], [3.397, 1.702, 5.907], [8.645, 6.885, 16.036], [3.217, 5.222, 8.1], [0.969, 8.95, 7.975], [6.674, 5.241, 5.1], [6.397, 8.244, 23.026], [1.712, 1.24, 17.862], [10.353, 6.505, 23.399], [8.018, 2.632, 15.946], [9.887, 8.428, 16.093], [9.218, 2.948, 19.81], [2.295, 10.001, 23.447], [5.1, 9.993, 23.396], [2.613, 4.746, 21.623], [10.394, 4.757, 21.436], [6.31, 9.958, 19.666], [9.079, 10.278, 16.848], [2.295, 6.496, 23.44], [7.869, 1.247, 21.635], [6.395, 1.244, 23.023], [7.541, 9.998, 23.452], [0.159, 4.612, 19.304], [10.4, 1.248, 21.439], [3.483, 10.676, 16.026], [10.345, 3.009, 23.39], [2.619, 1.246, 21.631], [4.515, 1.843, 17.574], [5.15, 8.238, 21.438], [7.872, 8.251, 21.642], [4.978, 8.374, 19.314], [1.12, 9.785, 19.244], [1.334, 2.966, 19.684], [5.143, 4.743, 21.43], [2.289, 3.0, 23.441], [9.249, 6.397, 19.794], [0.165, 1.233, 19.313], [9.291, 8.148, 18.087], [5.466, 1.263, 19.317], [10.402, 8.262, 21.447], [3.845, 10.094, 19.603], [7.866, 4.752, 21.63], [3.733, 6.495, 21.913], [7.536, 2.998, 23.441], [8.984, 6.501, 21.926], [1.146, 4.75, 23.019], [8.142, 6.373, 17.856], [5.148, 1.24, 21.435], [9.906, 2.101, 17.612], [5.098, 6.489, 23.391], [0.303, 7.918, 19.389], [6.842, 9.281, 16.232], [7.702, 0.629, 15.54], [8.563, 3.539, 14.201], [5.094, 2.996, 23.388], [0.996, 10.021, 15.765], [0.946, 9.585, 13.122], [1.151, 8.251, 23.029], [1.146, 1.25, 23.024], [4.333, 6.513, 19.779], [3.735, 9.997, 21.918], [7.541, 6.494, 23.45], [8.979, 3.001, 21.916], [6.727, 4.914, 17.973], [10.351, 10.009, 23.41], [3.73, 2.997, 21.912], [4.03, 2.955, 19.817], [9.133, 10.249, 19.783], [7.089, 1.092, 17.849], [5.218, 4.672, 19.294], [0.224, 1.524, 14.246], [6.391, 4.745, 23.018], [2.227, 9.816, 17.479], [8.988, 10.001, 21.93], [2.62, 8.249, 21.634], [2.79, 2.981, 18.179], [3.944, 8.451, 17.376], [1.354, 6.257, 19.251], [1.15, 8.048, 17.327], [0.71, 7.447, 14.716], [0.274, 4.064, 10.945], [2.717, 2.559, 15.929], [7.996, 3.055, 18.071], [7.825, 9.647, 18.349], [8.52, 1.248, 11.538], [9.277, 4.704, 17.827], [5.127, 4.621, 14.122], [4.066, 5.968, 15.024], [4.951, 9.277, 15.695], [9.26, 9.792, 14.498], [4.985, 3.042, 15.198], [3.879, 4.679, 17.846], [2.478, 6.144, 16.654], [6.514, 2.972, 19.534], [9.522, 3.475, 12.273], [6.705, 7.741, 18.496], [1.3, 4.194, 17.409], [5.61, 0.73, 15.307], [0.641, 2.628, 16.044], [7.113, 4.804, 13.951], [4.288, 8.658, 13.954]]}, "notes_on_the_results": {"known_limit": "Where our DFT code holds a lanthanide's 4f shell in the core, it uses pslibrary's PAW files with an added f projector. That projector was set by agreement with VASP, so a repeat in VASP isn't wholly independent. "}, "run_times": ["melt and quench of 2 cells with the learned potential PET-MAD, 64 runs (167 atoms): 2,138 to 7,939 s each on 4 vCPUs (AMD EPYC, Intel Xeon).", "r²SCAN relaxation in our DFT code, 128 runs (167 atoms): 136 to 1,283 s each on 16 vCPUs (AMD EPYC, Intel Xeon).", "HSE06 single point in our DFT code, 4 runs (167 atoms): 531 to 1,352 s each on 16 vCPUs (AMD EPYC, Intel Xeon)."]}